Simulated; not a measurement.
{"formula": "SrRhGe3", "space_group": "I4mm", "property": "surface energy and work function", "of": {"face": "(0 0 1)", "terminations": ["Sr, with Ge at 0.92 Å beneath it as cut", "Rh, with 2 Ge at 1.06 Å beneath it as cut"]}, "method": {"name": "r²SCAN on a slab", "program": "dft", "known_error": "In our r²SCAN tests, work functions were 0.2 eV too low on average and up to 0.7 (37 faces of 16 crystals), and five elements' mean surface energies within 21% of measurement; compounds' are untested."}, "notes": ["The surface stress is rough: in our test on one face of a metal, it went from 0.8 to 1.9 N/m with the mesh and the thickness.", "The cut breaks 20.2 Sr–Ge (3.40 Å), 20.2 Sr–Rh (3.49 Å) and 5.0 Rh–Ge (2.43 Å) bonds per nm², for the two new faces together.", "The slab's two sides differ, so its energy and stress are their means, and any pair of numbers is in the order of the terminations.", "The slab is bare and stoichiometric. A learned potential (PET-OMat) chose its cut and starting positions, from which r²SCAN relaxed it, with its middle held. A reconstruction may have been missed, and no other thickness was tried."], "values": {"mean_surface_energy_J_per_m2": 1.19, "work_function_eV": [2.33, 4.6], "mean_tensile_surface_stress_averaged_over_directions_N_per_m": 0.9, "outer_atoms_move_out_from_slab_middle_A": [{"Sr": -0.17}, {"Rh": -0.06}]}, "structure": {"cell": {"a": 4.454, "c": 10.135}, "sites": [["Sr", "2a", 0, 0, 0], ["Rh", "2a", 0, 0, 0.351], ["Ge", "2a", 0, 0, 0.5904], ["Ge", "4b", 0, 0.5, 0.2468]], "relaxed_in": "r²SCAN", "starting_structure": "a calculated one from the Open Quantum Materials Database", "slab": {"atoms": 15, "thickness_A": 15.2, "surface_cell": {"a": 4.45, "b": 4.45, "gamma": 90.0}}}, "ground_state": {"method": "r²SCAN", "program": "dft", "energy_above_hull_meV_per_atom": 0, "magnetic_order": "none"}, "notes_on_the_results": {"notes": ["Another cut of this face gives 1.19 J/m², as the mean of its two sides."]}, "run_times": {"this_property": ["The learned potential PET-OMat, first guess at the structure, which DFT may not use (5 atoms): 9 s on 4 vCPUs (AMD EPYC).", "The learned potential PET-OMat, screening and relaxations of candidate slabs, 3 runs (at most 112 atoms): from 28 s (1 face) to 2.5 min (12 faces) on 16 vCPUs (Intel Xeon), summing to 3.5 min.", "r²SCAN relaxation in a fixed cell, 5 runs (cell with vacuum): from 14 s (15 atoms, 81 k-points, 4 steps) to 3.2 min (40 atoms, 35 k-points, 5 steps) on 16 vCPUs (AMD EPYC), summing to 6.5 min.", "r²SCAN single point, 6 runs: from 26 s (10 atoms, 1,053 k-points) to 3.6 min (40 atoms, 70 k-points, cell with vacuum) on 16 vCPUs (AMD EPYC), summing to 8.9 min.", "r²SCAN single point, 4 runs: from 24 s (5 atoms, 13×13×13 k-mesh) to 85 s (5 atoms, 2,704 k-points) on 4 vCPUs (AMD EPYC), summing to 4.1 min.", "Together these used 5.3 vCPU-hours.", "These runs were for 5 cuts of its faces together."]}}